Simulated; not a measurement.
{"material": "amorphous Mg₀.₇Al₀.₃O₁.₁₅ on GaN", "family": "amorphous insulators on GaN and silicon carbide", "design": {"channel": "GaN", "host": "Mg", "guest": "Al", "share": 0.3, "nitrogen": 0}, "what": "one periodic stack of amorphous Mg₀.₇Al₀.₃O₁.₁₅ and GaN(0001), with two interfaces", "formula": "Al18Ga120Mg42H18N120O78", "method": "Quenched from the melt with the learned potential PET-MAD, and partly relaxed in r²SCAN with the channel's inner planes held. The barriers use this stack's line-up, HSE06 edges for the channel, and dielectric-dependent PBE0 edges for the vibrating glass. The channel is two mirrored halves, whose backs are capped with hydrogen and face each other across a gap.", "check_against_measurements": {"summary": "Barriers for holes were compared with 18 photoemission values from three groups, mostly of simple oxides on GaN. A change of insulator within one group's values was 0.63 eV off, against 1.03 eV for predicting no change, but among the metal oxides alone it was hardly better than predicting no change. Barriers for electrons failed the same check (1.6 eV off, no better than no change), and oxynitrides, the interface's own dipole and the other properties are unchecked.", "properties": {"barrier for holes": {"bar": "missed, with an error in a change of 0.63 eV, where 0.5 was allowed and predicting no change gives 1.03", "least_change_taken_as_resolved": "0.65 eV"}}, "failed": {"barrier for electrons": "an error in a change of 1.63 eV, against a bar of 0.50 and 1.60 for predicting no change"}}, "known_limit": "Against 12 measured cases on GaN and SiC, ten of this method's conduction edges were within about 0.8 eV, as often high as low. MgO's was about 3 eV too low, and that of an oxide of Al and Ti 1.5 eV too high. So a change in the barrier for electrons between insulators was no better than predicting none.", "caveats": ["By our own rule, a cell is partly crystallised if its cations' strongest Bragg peak is over half a perfect crystal's. Glassy ones have 0.15 to 0.4 of it, and some lie between.", "The hybrid's gaps of these glasses can miss those of real films by about 2 eV either way. Silica's is 9.9 eV against a measured 8.9 (Afanas'ev and Stesmans, 2000), and MgO's barriers on GaN are 2.3 eV for holes and 0.1 for electrons, against a measured 1.2 and 2.8 (Supardan and colleagues, 2019)."], "why_null": "On GaN, this method put the conduction edge about 3 eV too low for MgO, and 1.5 eV too high for an oxide of Al and Ti, so it gives no barrier for electrons for insulators like those.", "against_photoemission": "This very pair wasn't compared. In the check's MgO on GaN, the insulator's conduction edge over the channel's valence edge is 2.91 eV below one group's measured value, and the barrier for holes is 1.12 eV above one group's measured value. This design may miss by another amount.", "quench_ps": 13.8, "partly_crystallised": false, "strongest_bragg_peak_of_the_cations": 0.242, "barriers_ev": {"electrons": null, "holes": 1.043}, "r2scan_gap_at_one_k_point_ev": 1.956, "largest_force_left_ev_angstrom": 0.074, "structure_from_learned_potential": {"lattice_angstrom": [[9.567, 5.524, 0.0], [-9.567, 5.524, 0.0], [0.0, 0.0, 46.261]], "sites_fractional": [["Ga", 0.9993, 0.502, 0.6071], ["Ga", 0.1629, 0.8342, 0.6072], ["Ga", 0.9943, 0.9971, 0.6054], ["Ga", 0.1658, 0.3317, 0.6049], ["Ga", 0.3333, 0.6659, 0.6076], ["Ga", 0.3299, 0.1628, 0.6039], ["Ga", 0.4955, 0.4978, 0.6055], ["Ga", 0.6626, 0.834, 0.6064], ["Ga", 0.5004, 0.9969, 0.6058], ["Ga", 0.663, 0.3321, 0.6067], ["Ga", 0.8296, 0.6655, 0.6062], ["Ga", 0.8343, 0.1675, 0.6082], ["N", 0.1656, 0.6685, 0.5936], ["N", 0.3314, 0.9969, 0.5927], ["N", 0.1625, 0.1625, 0.592], ["N", 0.331, 0.4987, 0.5919], ["N", 0.4972, 0.8299, 0.5921], ["N", 0.4971, 0.3305, 0.592], ["N", 0.6635, 0.6657, 0.5932], ["N", 0.83, 0.0013, 0.5925], ["N", 0.6686, 0.1684, 0.593], ["N", 0.8309, 0.4998, 0.5933], ["N", 0.9952, 0.8306, 0.5923], ["N", 0.999, 0.3345, 0.5934], ["Ga", 0.1669, 0.6671, 0.551], ["Ga", 0.3331, 0.9989, 0.5502], ["Ga", 0.1659, 0.1661, 0.5497], ["Ga", 0.3332, 0.5004, 0.5501], ["Ga", 0.4995, 0.8325, 0.5502], ["Ga", 0.5002, 0.3332, 0.5499], ["Ga", 0.6664, 0.6669, 0.5504], ["Ga", 0.8327, 0.0006, 0.5504], ["Ga", 0.6675, 0.1671, 0.5508], ["Ga", 0.8332, 0.4999, 0.5506], ["Ga", 0.9996, 0.8329, 0.5502], ["Ga", 0.9993, 0.3332, 0.5507], ["N", 0.0, 0.5, 0.5365], ["N", 0.1667, 0.8333, 0.5365], ["N", 0.0, 0.0, 0.5365], ["N", 0.1667, 0.3333, 0.5365], ["N", 0.3333, 0.6667, 0.5365], ["N", 0.3333, 0.1667, 0.5365], ["N", 0.5, 0.5, 0.5365], ["N", 0.6667, 0.8333, 0.5365], ["N", 0.5, 0.0, 0.5365], ["N", 0.6667, 0.3333, 0.5365], ["N", 0.8333, 0.6667, 0.5365], ["N", 0.8333, 0.1667, 0.5365], ["Ga", 0.0, 0.5, 0.4942], ["Ga", 0.1667, 0.8333, 0.4942], ["Ga", 0.0, 0.0, 0.4942], ["Ga", 0.1667, 0.3333, 0.4942], ["Ga", 0.3333, 0.6667, 0.4942], ["Ga", 0.3333, 0.1667, 0.4942], ["Ga", 0.5, 0.5, 0.4942], ["Ga", 0.6667, 0.8333, 0.4942], ["Ga", 0.5, 0.0, 0.4942], ["Ga", 0.6667, 0.3333, 0.4942], ["Ga", 0.8333, 0.6667, 0.4942], ["Ga", 0.8333, 0.1667, 0.4942], ["N", 0.1667, 0.6667, 0.4804], ["N", 0.3333, 1.0, 0.4804], ["N", 0.1667, 0.1667, 0.4804], ["N", 0.3333, 0.5, 0.4804], ["N", 0.5, 0.8333, 0.4804], ["N", 0.5, 0.3333, 0.4804], ["N", 0.6667, 0.6667, 0.4804], ["N", 0.8333, 1.0, 0.4804], ["N", 0.6667, 0.1667, 0.4804], ["N", 0.8333, 0.5, 0.4804], ["N", 0.0, 0.8333, 0.4804], ["N", 1.0, 0.3333, 0.4804], ["Ga", 0.1667, 0.6667, 0.4381], ["Ga", 0.3333, 1.0, 0.4381], ["Ga", 0.1667, 0.1667, 0.4381], ["Ga", 0.3333, 0.5, 0.4381], ["Ga", 0.5, 0.8333, 0.4381], ["Ga", 0.5, 0.3333, 0.4381], ["Ga", 0.6667, 0.6667, 0.4381], ["Ga", 0.8333, 1.0, 0.4381], ["Ga", 0.6667, 0.1667, 0.4381], ["Ga", 0.8333, 0.5, 0.4381], ["Ga", 0.0, 0.8333, 0.4381], ["Ga", 1.0, 0.3333, 0.4381], ["N", 0.0, 0.5, 0.4242], ["N", 0.1667, 0.8333, 0.4242], ["N", 0.0, 0.0, 0.4242], ["N", 0.1667, 0.3333, 0.4242], ["N", 0.3333, 0.6667, 0.4242], ["N", 0.3333, 0.1667, 0.4242], ["N", 0.5, 0.5, 0.4242], ["N", 0.6667, 0.8333, 0.4242], ["N", 0.5, 0.0, 0.4242], ["N", 0.6667, 0.3333, 0.4242], ["N", 0.8333, 0.6667, 0.4242], ["N", 0.8333, 0.1667, 0.4242], ["Ga", 0.0, 0.5, 0.3819], ["Ga", 0.1667, 0.8333, 0.3819], ["Ga", 0.0, 0.0, 0.3819], ["Ga", 0.1667, 0.3333, 0.3819], ["Ga", 0.3333, 0.6667, 0.3819], ["Ga", 0.3333, 0.1667, 0.3819], ["Ga", 0.5, 0.5, 0.3819], ["Ga", 0.6667, 0.8333, 0.3819], ["Ga", 0.5, 0.0, 0.3819], ["Ga", 0.6667, 0.3333, 0.3819], ["Ga", 0.8333, 0.6667, 0.3819], ["Ga", 0.8333, 0.1667, 0.3819], ["N", 0.1667, 0.6667, 0.3681], ["N", 0.3333, 1.0, 0.3681], ["N", 0.1667, 0.1667, 0.3681], ["N", 0.3333, 0.5, 0.3681], ["N", 0.5, 0.8333, 0.3681], ["N", 0.5, 0.3333, 0.3681], ["N", 0.6667, 0.6667, 0.3681], ["N", 0.8333, 1.0, 0.3681], ["N", 0.6667, 0.1667, 0.3681], ["N", 0.8333, 0.5, 0.3681], ["N", 0.0, 0.8333, 0.3681], ["N", 1.0, 0.3333, 0.3681], ["H", 0.3333, 1.0, 0.3461], ["H", 0.1667, 0.1667, 0.3461], ["H", 0.3333, 0.5, 0.3461], ["H", 0.5, 0.8333, 0.3461], ["H", 0.6667, 0.6667, 0.3461], ["H", 0.6667, 0.1667, 0.3461], ["H", 0.8333, 0.5, 0.3461], ["H", 0.0, 0.8333, 0.3461], ["H", 1.0, 0.3333, 0.3461], ["Ga", 0.0041, 0.5061, 0.9993], ["Ga", 0.1677, 0.8381, 0.9993], ["Ga", 0.0058, 0.0041, 0.0007], ["Ga", 0.1758, 0.3412, 0.0003], ["Ga", 0.3362, 0.6719, 0.0002], ["Ga", 0.3375, 0.1724, 0.9998], ["Ga", 0.5038, 0.5031, 0.9995], ["Ga", 0.6698, 0.8364, 0.0069], ["Ga", 0.5031, 0.0078, 0.0004], ["Ga", 0.6734, 0.3418, 0.0006], ["Ga", 0.8366, 0.6676, 0.9982], ["Ga", 0.8353, 0.1737, 0.001], ["N", 0.1702, 0.673, 0.0137], ["N", 0.335, 0.0039, 0.0136], ["N", 0.1718, 0.1724, 0.0144], ["N", 0.3403, 0.5081, 0.014], ["N", 0.5037, 0.8394, 0.0138], ["N", 0.5026, 0.3364, 0.0141], ["N", 0.6709, 0.6699, 0.0136], ["N", 0.8372, 0.0048, 0.0136], ["N", 0.6687, 0.171, 0.0145], ["N", 0.8395, 0.5061, 0.0145], ["N", 0.999, 0.8348, 0.0138], ["N", 0.0057, 0.3388, 0.0136], ["Ga", 0.1664, 0.6673, 0.0559], ["Ga", 0.3329, 0.0004, 0.056], ["Ga", 0.1681, 0.1679, 0.0563], ["Ga", 0.3343, 0.5008, 0.0561], ["Ga", 0.4988, 0.8339, 0.0569], ["Ga", 0.5001, 0.3331, 0.0561], ["Ga", 0.6675, 0.665, 0.0566], ["Ga", 0.8357, 0.0023, 0.0569], ["Ga", 0.6668, 0.1675, 0.0564], ["Ga", 0.8345, 0.5008, 0.0561], ["Ga", 0.9996, 0.8327, 0.0558], ["Ga", 0.0014, 0.335, 0.0559], ["N", 0.0, 0.5, 0.07], ["N", 0.1667, 0.8333, 0.07], ["N", 0.0, 0.0, 0.07], ["N", 0.1667, 0.3333, 0.07], ["N", 0.3333, 0.6667, 0.07], ["N", 0.3333, 0.1667, 0.07], ["N", 0.5, 0.5, 0.07], ["N", 0.6667, 0.8333, 0.07], ["N", 0.5, 0.0, 0.07], ["N", 0.6667, 0.3333, 0.07], ["N", 0.8333, 0.6667, 0.07], ["N", 0.8333, 0.1667, 0.07], ["Ga", 0.0, 0.5, 0.1123], ["Ga", 0.1667, 0.8333, 0.1123], ["Ga", 0.0, 0.0, 0.1123], ["Ga", 0.1667, 0.3333, 0.1123], ["Ga", 0.3333, 0.6667, 0.1123], ["Ga", 0.3333, 0.1667, 0.1123], ["Ga", 0.5, 0.5, 0.1123], ["Ga", 0.6667, 0.8333, 0.1123], ["Ga", 0.5, 0.0, 0.1123], ["Ga", 0.6667, 0.3333, 0.1123], ["Ga", 0.8333, 0.6667, 0.1123], ["Ga", 0.8333, 0.1667, 0.1123], ["N", 0.1667, 0.6667, 0.1261], ["N", 0.3333, 1.0, 0.1261], ["N", 0.1667, 0.1667, 0.1261], ["N", 0.3333, 0.5, 0.1261], ["N", 0.5, 0.8333, 0.1261], ["N", 0.5, 0.3333, 0.1261], ["N", 0.6667, 0.6667, 0.1261], ["N", 0.8333, 1.0, 0.1261], ["N", 0.6667, 0.1667, 0.1261], ["N", 0.8333, 0.5, 0.1261], ["N", 0.0, 0.8333, 0.1261], ["N", 1.0, 0.3333, 0.1261], ["Ga", 0.1667, 0.6667, 0.1684], ["Ga", 0.3333, 1.0, 0.1684], ["Ga", 0.1667, 0.1667, 0.1684], ["Ga", 0.3333, 0.5, 0.1684], ["Ga", 0.5, 0.8333, 0.1684], ["Ga", 0.5, 0.3333, 0.1684], ["Ga", 0.6667, 0.6667, 0.1684], ["Ga", 0.8333, 1.0, 0.1684], ["Ga", 0.6667, 0.1667, 0.1684], ["Ga", 0.8333, 0.5, 0.1684], ["Ga", 0.0, 0.8333, 0.1684], ["Ga", 1.0, 0.3333, 0.1684], ["N", 0.0, 0.5, 0.1823], ["N", 0.1667, 0.8333, 0.1823], ["N", 0.0, 0.0, 0.1823], ["N", 0.1667, 0.3333, 0.1823], ["N", 0.3333, 0.6667, 0.1823], ["N", 0.3333, 0.1667, 0.1823], ["N", 0.5, 0.5, 0.1823], ["N", 0.6667, 0.8333, 0.1823], ["N", 0.5, 0.0, 0.1823], ["N", 0.6667, 0.3333, 0.1823], ["N", 0.8333, 0.6667, 0.1823], ["N", 0.8333, 0.1667, 0.1823], ["Ga", 0.0, 0.5, 0.2246], ["Ga", 0.1667, 0.8333, 0.2246], ["Ga", 0.0, 0.0, 0.2246], ["Ga", 0.1667, 0.3333, 0.2246], ["Ga", 0.3333, 0.6667, 0.2246], ["Ga", 0.3333, 0.1667, 0.2246], ["Ga", 0.5, 0.5, 0.2246], ["Ga", 0.6667, 0.8333, 0.2246], ["Ga", 0.5, 0.0, 0.2246], ["Ga", 0.6667, 0.3333, 0.2246], ["Ga", 0.8333, 0.6667, 0.2246], ["Ga", 0.8333, 0.1667, 0.2246], ["N", 0.1667, 0.6667, 0.2384], ["N", 0.3333, 1.0, 0.2384], ["N", 0.1667, 0.1667, 0.2384], ["N", 0.3333, 0.5, 0.2384], ["N", 0.5, 0.8333, 0.2384], ["N", 0.5, 0.3333, 0.2384], ["N", 0.6667, 0.6667, 0.2384], ["N", 0.8333, 1.0, 0.2384], ["N", 0.6667, 0.1667, 0.2384], ["N", 0.8333, 0.5, 0.2384], ["N", 0.0, 0.8333, 0.2384], ["N", 1.0, 0.3333, 0.2384], ["H", 0.3333, 1.0, 0.2605], ["H", 0.1667, 0.1667, 0.2605], ["H", 0.3333, 0.5, 0.2605], ["H", 0.5, 0.8333, 0.2605], ["H", 0.6667, 0.6667, 0.2605], ["H", 0.6667, 0.1667, 0.2605], ["H", 0.8333, 0.5, 0.2605], ["H", 0.0, 0.8333, 0.2605], ["H", 1.0, 0.3333, 0.2605], ["O", 0.661, 0.1952, 0.9139], ["Al", 0.3289, 0.3248, 0.6583], ["O", 0.8124, 0.5073, 0.7539], ["Mg", 0.641, 0.1018, 0.7877], ["O", 0.6212, 0.1696, 0.6959], ["Al", 0.6721, 0.8104, 0.9037], ["O", 0.6196, 0.1704, 0.7494], ["Mg", 0.9014, 0.4993, 0.7917], ["O", 0.1715, 0.5466, 0.8999], ["Mg", 0.5259, 0.5463, 0.8828], ["O", 0.628, 0.5733, 0.8457], ["Al", 0.1598, 0.3822, 0.8918], ["Mg", 0.0007, 0.6781, 0.9386], ["O", 0.5135, 0.9987, 0.6446], ["Mg", 0.6502, 0.7809, 0.7204], ["Mg", 0.5226, 0.2, 0.9414], ["Al", 0.6677, 0.534, 0.9385], ["O", 0.7801, 0.1408, 0.8575], ["O", 0.0322, 0.0319, 0.9614], ["Mg", 0.8392, 0.3228, 0.8416], ["O", 0.3338, 0.1665, 0.958], ["O", 0.1932, 0.3536, 0.9602], ["Mg", 0.6483, 0.4954, 0.6666], ["O", 0.679, 0.846, 0.6466], ["Mg", 0.8163, 0.327, 0.6653], ["Mg", 0.4945, 0.7699, 0.8325], ["O", 0.2996, 0.6912, 0.8433], ["Mg", 0.0178, 0.1694, 0.6718], ["Al", 0.7223, 0.583, 0.7712], ["O", 0.331, 0.414, 0.746], ["O", 0.3049, 0.8876, 0.7415], ["O", 0.3432, 0.2593, 0.8267], ["Al", 0.4562, 0.458, 0.7166], ["O", 0.319, 0.1599, 0.646], ["O", 0.3131, 0.9864, 0.6887], ["Mg", 0.0176, 0.5738, 0.8832], ["O", 0.6058, 0.8667, 0.9328], ["O", 0.8461, 0.1741, 0.6495], ["O", 0.2376, 0.6663, 0.6999], ["O", 0.1638, 0.0235, 0.9085], ["Al", 0.1685, 0.0129, 0.9454], ["O", 0.0047, 0.2831, 0.9142], ["Mg", 0.0142, 0.1869, 0.947], ["O", 0.1086, 0.3632, 0.6961], ["O", 0.6752, 0.6557, 0.9119], ["O", 0.5382, 0.7417, 0.8761], ["O", 0.1337, 0.8465, 0.6467], ["Mg", 0.0571, 0.7688, 0.8199], ["Al", 0.6558, 0.8184, 0.7816], ["Al", 0.1858, 0.005, 0.6668], ["Mg", 0.6703, 0.0124, 0.6661], ["Mg", 0.9994, 0.9849, 0.7919], ["Mg", 0.3941, 0.4888, 0.7861], ["O", 0.6591, 0.3135, 0.8562], ["Al", 0.6809, 0.3425, 0.8939], ["O", 0.9929, 0.5047, 0.6477], ["Mg", 0.0139, 0.3146, 0.7848], ["O", 0.1507, 0.855, 0.9601], ["Al", 0.1633, 0.572, 0.8218], ["O", 0.843, 0.9457, 0.8951], ["O", 0.0611, 0.7527, 0.8992], ["Mg", 0.9154, 0.1409, 0.8832], ["O", 0.5633, 0.4435, 0.7855], ["O", 0.5886, 0.9112, 0.7028], ["O", 0.4989, 0.6862, 0.7955], ["O", 0.561, 0.3776, 0.9141], ["Mg", 0.9835, 0.8962, 0.7177], ["Mg", 0.57, 0.0885, 0.8481], ["O", 0.7899, 0.8589, 0.8095], ["O", 0.8325, 0.2963, 0.7989], ["O", 0.108, 0.0641, 0.6929], ["Al", 0.823, 0.834, 0.6598], ["O", 0.1761, 0.3199, 0.6451], ["O", 0.4833, 0.4665, 0.6451], ["O", 0.8414, 0.1786, 0.9613], ["Al", 0.2314, 0.8199, 0.7084], ["O", 0.6849, 0.3498, 0.9617], ["Mg", 0.7007, 0.3514, 0.7226], ["O", 0.3657, 0.8539, 0.9088], ["Mg", 0.8099, 0.0419, 0.8257], ["O", 0.9434, 0.8022, 0.8488], ["Al", 0.9656, 0.3303, 0.7173], ["O", 0.6568, 0.3349, 0.6473], ["Mg", 0.2199, 0.1893, 0.7274], ["Mg", 0.6844, 0.0641, 0.9365], ["Al", 0.436, 0.8425, 0.9408], ["Al", 0.6784, 0.0609, 0.7273], ["Mg", 0.9947, 0.6717, 0.6659], ["Mg", 0.4911, 0.1395, 0.6642], ["Mg", 0.9862, 0.5774, 0.732], ["O", 0.8366, 0.6376, 0.8024], ["Mg", 0.1812, 0.5182, 0.9422], ["Mg", 0.2525, 0.9211, 0.891], ["O", 0.0657, 0.9942, 0.7527], ["O", 0.8552, 0.1523, 0.7159], ["Mg", 0.1623, 0.5068, 0.6656], ["O", 0.5187, 0.4964, 0.9607], ["O", 0.8195, 0.6712, 0.6487], ["O", 0.0916, 0.2671, 0.8634], ["O", 0.3334, 0.431, 0.9011], ["Mg", 0.5557, 0.3824, 0.8294], ["O", 0.0151, 0.5165, 0.9591], ["O", 0.8265, 0.6474, 0.9587], ["Mg", 0.5089, 0.2548, 0.7731], ["O", 0.044, 0.749, 0.7072], ["Mg", 0.4353, 0.7408, 0.6809], ["O", 0.005, 0.5051, 0.8438], ["O", 0.198, 0.4416, 0.8058], ["O", 0.3299, 0.6471, 0.6463], ["O", 0.9778, 0.9839, 0.6456], ["Mg", 0.8512, 0.3519, 0.9388], ["Mg", 0.2275, 0.9768, 0.7649], ["O", 0.9974, 0.1483, 0.8049], ["O", 0.503, 0.0087, 0.9601], ["Mg", 0.2482, 0.5197, 0.7263], ["Mg", 0.3625, 0.3571, 0.937], ["O", 0.0485, 0.435, 0.7479], ["O", 0.3426, 0.3155, 0.6948], ["O", 0.6073, 0.965, 0.8184], ["O", 0.4652, 0.6179, 0.7078], ["O", 0.3591, 0.1614, 0.747], ["O", 0.1757, 0.9687, 0.8064], ["O", 0.3637, 0.0192, 0.8566], ["O", 0.4997, 0.1503, 0.8073], ["O", 0.8125, 0.8273, 0.6967], ["Mg", 0.4407, 0.0744, 0.7237], ["Al", 0.7827, 0.7116, 0.8309], ["Mg", 0.1715, 0.271, 0.8276], ["Mg", 0.3447, 0.7033, 0.8838], ["O", 0.8472, 0.4708, 0.9067], ["Mg", 0.9771, 0.8723, 0.8889], ["O", 0.6146, 0.4613, 0.7087], ["O", 0.0979, 0.6456, 0.7959], ["O", 0.8845, 0.4229, 0.7028], ["Al", 0.3332, 0.0922, 0.8258], ["O", 0.7029, 0.7197, 0.7565], ["O", 0.6773, 0.96, 0.7592], ["O", 0.3362, 0.6877, 0.9606]]}, "structure_after_r2scan": {"lattice_angstrom": [[9.567, 5.524, 0.0], [-9.567, 5.524, 0.0], [0.0, 0.0, 46.261]], "sites_fractional": [["Ga", 0.998, 0.4991, 0.6074], ["Ga", 0.1614, 0.8317, 0.607], ["Ga", 0.9912, 0.9945, 0.6058], ["Ga", 0.1649, 0.3285, 0.6051], ["Ga", 0.3315, 0.6628, 0.6078], ["Ga", 0.3287, 0.1595, 0.604], ["Ga", 0.4939, 0.4951, 0.6058], ["Ga", 0.6599, 0.8314, 0.6073], ["Ga", 0.5, 0.995, 0.6058], ["Ga", 0.6626, 0.3308, 0.6064], ["Ga", 0.8285, 0.6636, 0.6062], ["Ga", 0.8322, 0.1643, 0.6086], ["N", 0.1643, 0.6661, 0.5936], ["N", 0.3303, 0.9944, 0.5925], ["N", 0.161, 0.1589, 0.592], ["N", 0.3297, 0.496, 0.5919], ["N", 0.4956, 0.8272, 0.5922], ["N", 0.4955, 0.328, 0.5919], ["N", 0.6618, 0.6637, 0.5934], ["N", 0.8268, 0.9982, 0.5925], ["N", 0.6681, 0.167, 0.5928], ["N", 0.8307, 0.4987, 0.5931], ["N", 0.9939, 0.8291, 0.5922], ["N", 0.9982, 0.3318, 0.5935], ["Ga", 0.1668, 0.6667, 0.5512], ["Ga", 0.333, 0.9987, 0.5503], ["Ga", 0.1656, 0.1656, 0.55], ["Ga", 0.3331, 0.5001, 0.5503], ["Ga", 0.4995, 0.8321, 0.5505], ["Ga", 0.5, 0.333, 0.5501], ["Ga", 0.6662, 0.6668, 0.5508], ["Ga", 0.8321, 0.0002, 0.5506], ["Ga", 0.6676, 0.167, 0.5508], ["Ga", 0.8333, 0.5, 0.5507], ["Ga", 0.9993, 0.8328, 0.5504], ["Ga", 0.9991, 0.3329, 0.5509], ["N", 0.0, 0.5, 0.5365], ["N", 0.1667, 0.8333, 0.5365], ["N", 0.0, 0.0, 0.5365], ["N", 0.1667, 0.3333, 0.5365], ["N", 0.3333, 0.6667, 0.5365], ["N", 0.3333, 0.1667, 0.5365], ["N", 0.5, 0.5, 0.5365], ["N", 0.6667, 0.8333, 0.5365], ["N", 0.5, 0.0, 0.5365], ["N", 0.6667, 0.3333, 0.5365], ["N", 0.8333, 0.6667, 0.5365], ["N", 0.8333, 0.1667, 0.5365], ["Ga", 0.0, 0.5, 0.4942], ["Ga", 0.1667, 0.8333, 0.4942], ["Ga", 0.0, 0.0, 0.4942], ["Ga", 0.1667, 0.3333, 0.4942], ["Ga", 0.3333, 0.6667, 0.4942], ["Ga", 0.3333, 0.1667, 0.4942], ["Ga", 0.5, 0.5, 0.4942], ["Ga", 0.6667, 0.8333, 0.4942], ["Ga", 0.5, 0.0, 0.4942], ["Ga", 0.6667, 0.3333, 0.4942], ["Ga", 0.8333, 0.6667, 0.4942], ["Ga", 0.8333, 0.1667, 0.4942], ["N", 0.1667, 0.6667, 0.4804], ["N", 0.3333, 1.0, 0.4804], ["N", 0.1667, 0.1667, 0.4804], ["N", 0.3333, 0.5, 0.4804], ["N", 0.5, 0.8333, 0.4804], ["N", 0.5, 0.3333, 0.4804], ["N", 0.6667, 0.6667, 0.4804], ["N", 0.8333, 1.0, 0.4804], ["N", 0.6667, 0.1667, 0.4804], ["N", 0.8333, 0.5, 0.4804], ["N", 0.0, 0.8333, 0.4804], ["N", 1.0, 0.3333, 0.4804], ["Ga", 0.1667, 0.6667, 0.4381], ["Ga", 0.3333, 1.0, 0.4381], ["Ga", 0.1667, 0.1667, 0.4381], ["Ga", 0.3333, 0.5, 0.4381], ["Ga", 0.5, 0.8333, 0.4381], ["Ga", 0.5, 0.3333, 0.4381], ["Ga", 0.6667, 0.6667, 0.4381], ["Ga", 0.8333, 1.0, 0.4381], ["Ga", 0.6667, 0.1667, 0.4381], ["Ga", 0.8333, 0.5, 0.4381], ["Ga", 0.0, 0.8333, 0.4381], ["Ga", 1.0, 0.3333, 0.4381], ["N", 0.0, 0.5, 0.4242], ["N", 0.1667, 0.8333, 0.4242], ["N", 0.0, 0.0, 0.4242], ["N", 0.1667, 0.3333, 0.4242], ["N", 0.3333, 0.6667, 0.4242], ["N", 0.3333, 0.1667, 0.4242], ["N", 0.5, 0.5, 0.4242], ["N", 0.6667, 0.8333, 0.4242], ["N", 0.5, 0.0, 0.4242], ["N", 0.6667, 0.3333, 0.4242], ["N", 0.8333, 0.6667, 0.4242], ["N", 0.8333, 0.1667, 0.4242], ["Ga", 0.0, 0.5, 0.3819], ["Ga", 0.1667, 0.8333, 0.3819], ["Ga", 0.0, 0.0, 0.3819], ["Ga", 0.1667, 0.3333, 0.3819], ["Ga", 0.3333, 0.6667, 0.3819], ["Ga", 0.3333, 0.1667, 0.3819], ["Ga", 0.5, 0.5, 0.3819], ["Ga", 0.6667, 0.8333, 0.3819], ["Ga", 0.5, 0.0, 0.3819], ["Ga", 0.6667, 0.3333, 0.3819], ["Ga", 0.8333, 0.6667, 0.3819], ["Ga", 0.8333, 0.1667, 0.3819], ["N", 0.1667, 0.6667, 0.3681], ["N", 0.3333, 1.0, 0.3681], ["N", 0.1667, 0.1667, 0.3681], ["N", 0.3333, 0.5, 0.3681], ["N", 0.5, 0.8333, 0.3681], ["N", 0.5, 0.3333, 0.3681], ["N", 0.6667, 0.6667, 0.3681], ["N", 0.8333, 1.0, 0.3681], ["N", 0.6667, 0.1667, 0.3681], ["N", 0.8333, 0.5, 0.3681], ["N", 0.0, 0.8333, 0.3681], ["N", 1.0, 0.3333, 0.3681], ["H", 0.3333, 1.0, 0.3461], ["H", 0.1667, 0.1667, 0.3461], ["H", 0.3333, 0.5, 0.3461], ["H", 0.5, 0.8333, 0.3461], ["H", 0.6667, 0.6667, 0.3461], ["H", 0.6667, 0.1667, 0.3461], ["H", 0.8333, 0.5, 0.3461], ["H", 0.0, 0.8333, 0.3461], ["H", 1.0, 0.3333, 0.3461], ["Ga", 0.0042, 0.5038, 0.999], ["Ga", 0.1683, 0.8364, 0.9994], ["Ga", 0.0065, 0.0024, 0.0005], ["Ga", 0.1764, 0.3394, 0.0001], ["Ga", 0.3366, 0.6704, 0.0002], ["Ga", 0.3381, 0.1708, 0.9995], ["Ga", 0.5042, 0.5013, 0.9991], ["Ga", 0.6705, 0.8352, 0.0059], ["Ga", 0.5037, 0.0058, 0.0], ["Ga", 0.6737, 0.3412, 0.9999], ["Ga", 0.8376, 0.6665, 0.998], ["Ga", 0.8358, 0.1724, 0.0008], ["N", 0.1704, 0.6712, 0.0136], ["N", 0.336, 0.0027, 0.0135], ["N", 0.1727, 0.171, 0.0143], ["N", 0.3411, 0.5067, 0.0139], ["N", 0.5044, 0.8381, 0.0138], ["N", 0.5031, 0.3349, 0.0141], ["N", 0.6714, 0.6687, 0.0133], ["N", 0.8378, 0.0034, 0.0135], ["N", 0.6691, 0.1704, 0.0141], ["N", 0.8401, 0.5044, 0.0144], ["N", 0.9999, 0.8337, 0.0138], ["N", 0.0063, 0.3374, 0.0136], ["Ga", 0.1662, 0.6671, 0.0557], ["Ga", 0.3331, 0.0004, 0.0558], ["Ga", 0.1682, 0.1678, 0.0561], ["Ga", 0.3344, 0.5006, 0.0559], ["Ga", 0.499, 0.8339, 0.0567], ["Ga", 0.5001, 0.3329, 0.0559], ["Ga", 0.6675, 0.665, 0.0562], ["Ga", 0.8355, 0.0019, 0.0566], ["Ga", 0.6667, 0.1676, 0.056], ["Ga", 0.8346, 0.5006, 0.0559], ["Ga", 0.9995, 0.8325, 0.0557], ["Ga", 0.0015, 0.3349, 0.0557], ["N", 0.0, 0.5, 0.07], ["N", 0.1667, 0.8333, 0.07], ["N", 0.0, 0.0, 0.07], ["N", 0.1667, 0.3333, 0.07], ["N", 0.3333, 0.6667, 0.07], ["N", 0.3333, 0.1667, 0.07], ["N", 0.5, 0.5, 0.07], ["N", 0.6667, 0.8333, 0.07], ["N", 0.5, 0.0, 0.07], ["N", 0.6667, 0.3333, 0.07], ["N", 0.8333, 0.6667, 0.07], ["N", 0.8333, 0.1667, 0.07], ["Ga", 0.0, 0.5, 0.1123], ["Ga", 0.1667, 0.8333, 0.1123], ["Ga", 0.0, 0.0, 0.1123], ["Ga", 0.1667, 0.3333, 0.1123], ["Ga", 0.3333, 0.6667, 0.1123], ["Ga", 0.3333, 0.1667, 0.1123], ["Ga", 0.5, 0.5, 0.1123], ["Ga", 0.6667, 0.8333, 0.1123], ["Ga", 0.5, 0.0, 0.1123], ["Ga", 0.6667, 0.3333, 0.1123], ["Ga", 0.8333, 0.6667, 0.1123], ["Ga", 0.8333, 0.1667, 0.1123], ["N", 0.1667, 0.6667, 0.1261], ["N", 0.3333, 1.0, 0.1261], ["N", 0.1667, 0.1667, 0.1261], ["N", 0.3333, 0.5, 0.1261], ["N", 0.5, 0.8333, 0.1261], ["N", 0.5, 0.3333, 0.1261], ["N", 0.6667, 0.6667, 0.1261], ["N", 0.8333, 1.0, 0.1261], ["N", 0.6667, 0.1667, 0.1261], ["N", 0.8333, 0.5, 0.1261], ["N", 0.0, 0.8333, 0.1261], ["N", 1.0, 0.3333, 0.1261], ["Ga", 0.1667, 0.6667, 0.1684], ["Ga", 0.3333, 1.0, 0.1684], ["Ga", 0.1667, 0.1667, 0.1684], ["Ga", 0.3333, 0.5, 0.1684], ["Ga", 0.5, 0.8333, 0.1684], ["Ga", 0.5, 0.3333, 0.1684], ["Ga", 0.6667, 0.6667, 0.1684], ["Ga", 0.8333, 1.0, 0.1684], ["Ga", 0.6667, 0.1667, 0.1684], ["Ga", 0.8333, 0.5, 0.1684], ["Ga", 0.0, 0.8333, 0.1684], ["Ga", 1.0, 0.3333, 0.1684], ["N", 0.0, 0.5, 0.1823], ["N", 0.1667, 0.8333, 0.1823], ["N", 0.0, 0.0, 0.1823], ["N", 0.1667, 0.3333, 0.1823], ["N", 0.3333, 0.6667, 0.1823], ["N", 0.3333, 0.1667, 0.1823], ["N", 0.5, 0.5, 0.1823], ["N", 0.6667, 0.8333, 0.1823], ["N", 0.5, 0.0, 0.1823], ["N", 0.6667, 0.3333, 0.1823], ["N", 0.8333, 0.6667, 0.1823], ["N", 0.8333, 0.1667, 0.1823], ["Ga", 0.0, 0.5, 0.2246], ["Ga", 0.1667, 0.8333, 0.2246], ["Ga", 0.0, 0.0, 0.2246], ["Ga", 0.1667, 0.3333, 0.2246], ["Ga", 0.3333, 0.6667, 0.2246], ["Ga", 0.3333, 0.1667, 0.2246], ["Ga", 0.5, 0.5, 0.2246], ["Ga", 0.6667, 0.8333, 0.2246], ["Ga", 0.5, 0.0, 0.2246], ["Ga", 0.6667, 0.3333, 0.2246], ["Ga", 0.8333, 0.6667, 0.2246], ["Ga", 0.8333, 0.1667, 0.2246], ["N", 0.1667, 0.6667, 0.2384], ["N", 0.3333, 1.0, 0.2384], ["N", 0.1667, 0.1667, 0.2384], ["N", 0.3333, 0.5, 0.2384], ["N", 0.5, 0.8333, 0.2384], ["N", 0.5, 0.3333, 0.2384], ["N", 0.6667, 0.6667, 0.2384], ["N", 0.8333, 1.0, 0.2384], ["N", 0.6667, 0.1667, 0.2384], ["N", 0.8333, 0.5, 0.2384], ["N", 0.0, 0.8333, 0.2384], ["N", 1.0, 0.3333, 0.2384], ["H", 0.3333, 1.0, 0.2605], ["H", 0.1667, 0.1667, 0.2605], ["H", 0.3333, 0.5, 0.2605], ["H", 0.5, 0.8333, 0.2605], ["H", 0.6667, 0.6667, 0.2605], ["H", 0.6667, 0.1667, 0.2605], ["H", 0.8333, 0.5, 0.2605], ["H", 0.0, 0.8333, 0.2605], ["H", 1.0, 0.3333, 0.2605], ["O", 0.6638, 0.19, 0.914], ["Al", 0.3276, 0.3164, 0.6587], ["O", 0.8129, 0.4872, 0.7543], ["Mg", 0.6407, 0.0859, 0.7886], ["O", 0.628, 0.1697, 0.6934], ["Al", 0.6748, 0.7994, 0.9044], ["O", 0.627, 0.1473, 0.7486], ["Mg", 0.9015, 0.4811, 0.7923], ["O", 0.1697, 0.5393, 0.8997], ["Mg", 0.5279, 0.5362, 0.8833], ["O", 0.632, 0.5576, 0.8466], ["Al", 0.1589, 0.3757, 0.8915], ["Mg", 0.0033, 0.6732, 0.9387], ["O", 0.515, 0.9995, 0.6442], ["Mg", 0.6502, 0.7633, 0.7209], ["Mg", 0.5233, 0.1939, 0.9407], ["Al", 0.6698, 0.5214, 0.9389], ["O", 0.7826, 0.127, 0.8582], ["O", 0.0338, 0.0286, 0.9613], ["Mg", 0.8419, 0.3081, 0.8421], ["O", 0.3346, 0.1614, 0.958], ["O", 0.1939, 0.3502, 0.9602], ["Mg", 0.647, 0.4914, 0.6667], ["O", 0.6683, 0.8364, 0.6477], ["Mg", 0.811, 0.319, 0.6659], ["Mg", 0.4954, 0.7575, 0.8324], ["O", 0.3003, 0.6775, 0.8431], ["Mg", 0.016, 0.1571, 0.6713], ["Al", 0.7247, 0.5646, 0.7715], ["O", 0.3356, 0.3996, 0.7462], ["O", 0.3081, 0.8717, 0.7416], ["O", 0.344, 0.2446, 0.8262], ["Al", 0.4598, 0.4434, 0.717], ["O", 0.3203, 0.1521, 0.646], ["O", 0.3177, 0.9696, 0.6886], ["Mg", 0.0168, 0.568, 0.8825], ["O", 0.6104, 0.8593, 0.9336], ["O", 0.8437, 0.17, 0.6494], ["O", 0.2391, 0.6504, 0.7004], ["O", 0.166, 0.0171, 0.9084], ["Al", 0.1693, 0.0082, 0.9452], ["O", 0.0029, 0.2758, 0.914], ["Mg", 0.0163, 0.1839, 0.947], ["O", 0.1106, 0.3493, 0.6957], ["O", 0.6767, 0.6446, 0.9126], ["O", 0.541, 0.7316, 0.8767], ["O", 0.1304, 0.8417, 0.6464], ["Mg", 0.0595, 0.7536, 0.8193], ["Al", 0.6616, 0.7965, 0.7823], ["Al", 0.1971, 0.996, 0.6678], ["Mg", 0.6661, 0.0148, 0.6683], ["Mg", 0.0042, 0.9722, 0.7914], ["Mg", 0.3949, 0.4728, 0.7865], ["O", 0.6599, 0.2989, 0.856], ["Al", 0.6806, 0.3346, 0.8933], ["O", 0.991, 0.5006, 0.6478], ["Mg", 0.0154, 0.2981, 0.7851], ["O", 0.1516, 0.8513, 0.9602], ["Al", 0.1648, 0.5576, 0.8216], ["O", 0.8458, 0.9337, 0.8955], ["O", 0.0658, 0.746, 0.8998], ["Mg", 0.9198, 0.1289, 0.8833], ["O", 0.5657, 0.4276, 0.7858], ["O", 0.589, 0.9012, 0.7046], ["O", 0.5035, 0.6694, 0.7964], ["O", 0.5584, 0.3672, 0.9135], ["Mg", 0.9856, 0.8834, 0.7175], ["Mg", 0.5718, 0.0745, 0.8489], ["O", 0.7929, 0.8424, 0.8104], ["O", 0.8336, 0.2784, 0.7996], ["O", 0.1107, 0.0495, 0.6922], ["Al", 0.8163, 0.828, 0.6602], ["O", 0.1757, 0.3103, 0.6448], ["O", 0.4805, 0.4598, 0.6452], ["O", 0.8425, 0.1748, 0.9613], ["Al", 0.2328, 0.8037, 0.7089], ["O", 0.6841, 0.3513, 0.9608], ["Mg", 0.7031, 0.3357, 0.722], ["O", 0.3705, 0.8462, 0.9085], ["Mg", 0.8101, 0.0264, 0.826], ["O", 0.9472, 0.7847, 0.8492], ["Al", 0.9681, 0.3137, 0.7173], ["O", 0.658, 0.3352, 0.6466], ["Mg", 0.2247, 0.1729, 0.727], ["Mg", 0.6881, 0.0579, 0.9359], ["Al", 0.4404, 0.8369, 0.9406], ["Al", 0.6901, 0.0396, 0.7303], ["Mg", 0.9919, 0.6669, 0.6659], ["Mg", 0.4953, 0.1427, 0.6635], ["Mg", 0.9894, 0.561, 0.7326], ["O", 0.8391, 0.6226, 0.8026], ["Mg", 0.1845, 0.5151, 0.9419], ["Mg", 0.256, 0.9142, 0.8912], ["O", 0.0739, 0.986, 0.7521], ["O", 0.8591, 0.1351, 0.7156], ["Mg", 0.1589, 0.4985, 0.6663], ["O", 0.5195, 0.4892, 0.9605], ["O", 0.8167, 0.6674, 0.6483], ["O", 0.0944, 0.2578, 0.8637], ["O", 0.3324, 0.4259, 0.9013], ["Mg", 0.5564, 0.3685, 0.8296], ["O", 0.0164, 0.5107, 0.9589], ["O", 0.8292, 0.6422, 0.9588], ["Mg", 0.5108, 0.2405, 0.7727], ["O", 0.0459, 0.7354, 0.7074], ["Mg", 0.4396, 0.727, 0.6806], ["O", 0.0063, 0.4918, 0.8437], ["O", 0.1991, 0.4265, 0.806], ["O", 0.3258, 0.6391, 0.6463], ["O", 0.9631, 0.9788, 0.6453], ["Mg", 0.8549, 0.3462, 0.9374], ["Mg", 0.2353, 0.9659, 0.7645], ["O", 0.9985, 0.1319, 0.8054], ["O", 0.5061, 0.0039, 0.9597], ["Mg", 0.249, 0.5015, 0.7262], ["Mg", 0.3649, 0.3514, 0.9365], ["O", 0.0503, 0.4146, 0.7482], ["O", 0.347, 0.3028, 0.6947], ["O", 0.6076, 0.9528, 0.8197], ["O", 0.4687, 0.6027, 0.7073], ["O", 0.3692, 0.1473, 0.7452], ["O", 0.178, 0.9539, 0.806], ["O", 0.3664, 0.0099, 0.8569], ["O", 0.4977, 0.1329, 0.8064], ["O", 0.8126, 0.8159, 0.697], ["Mg", 0.4508, 0.0542, 0.7229], ["Al", 0.7861, 0.6952, 0.8315], ["Mg", 0.1728, 0.2561, 0.828], ["Mg", 0.3461, 0.6931, 0.8837], ["O", 0.8457, 0.465, 0.9061], ["Mg", 0.9797, 0.8617, 0.8887], ["O", 0.6194, 0.4506, 0.7088], ["O", 0.0986, 0.6283, 0.7954], ["O", 0.8898, 0.4091, 0.7033], ["Al", 0.3346, 0.0781, 0.8256], ["O", 0.7063, 0.7008, 0.7566], ["O", 0.6875, 0.9408, 0.761], ["O", 0.3376, 0.6841, 0.9606]]}, "definitions": "The barrier for holes is the channel's valence edge less the insulator's, and that for electrons is the insulator's conduction edge less the channel's. By our own rule, the glass's valence edge passes over one filled level for every 20 anions, which in oxides usually puts it 0.2 to 0.7 eV under the highest, and with nitrogen can put it further. Its conduction edge passes over up to as many empty levels that are spread over fewer than ten atoms.", "run_times": ["r²SCAN and HSE06 on the channel's crystal (4 atoms): 11 s on 16 vCPUs (Intel Xeon).", "melt, quench and vibrations of the glass with PET-MAD, 6 runs (129 atoms): 3,215 to 3,412 s each on 4 vCPUs (AMD EPYC).", "r²SCAN relaxation of the glass in the DFT code, 6 runs (129 atoms): 93 to 545 s each on 16 vCPUs (AMD EPYC, Intel Xeon).", "levels of the glass in the DFT code, once with HSE06 and twice with dielectric-dependent PBE0, 6 runs (129 atoms): 276 to 616 s each on 16 vCPUs (AMD EPYC, Intel Xeon).", "melt and quench of the insulator on the channel with PET-MAD, 10 runs (306 atoms): 802 to 1,807 s each on 16 vCPUs (AMD EPYC, Intel Xeon).", "r²SCAN relaxation of the stack in the DFT code, 10 runs (396 atoms): 288 to 1,041 s each on 16 vCPUs (AMD EPYC, Intel Xeon)."]}